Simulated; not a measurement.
{"title": "Later ligand exchange, on AlN(10-10), with one NH₂ on each top Al and one H on each top N: first AlEt₃ monomer binds at N–H and loses Et as C₂H₆; and in this step the grafted group loses Et as C₂H₆ to another N–H", "sort": "later ligand exchange", "process": "Steps of this sort occur in a precursor's half-cycle of atomic layer deposition. These molecules and this surface are one of many combinations that were calculated for comparison, and need not be a working process.", "equation": "N–H* + N–AlEt₂* → (N)₂AlEt* + C₂H₆", "notation": "A star marks what is bound to the surface. The atoms before a grafted atom count the surface's hydrogens that its ligands have taken, and it may be bonded to more. Et is ethyl.", "surface": "AlN(10-10), with one NH₂ on each top Al and one H on each top N, carrying the product of N–H* + AlEt₃ → N–AlEt₂* + C₂H₆. Its Al atom is bonded to one N and one NH₂ of the face's own", "molecules": ["AlEt₃, triethylaluminium", "C₂H₆, ethane"], "series": [{"series": "on several surfaces: first AlEt₃ monomer binds at X–H and loses Et as C₂H₆; and in this step the grafted group loses Et as C₂H₆ to another X–H", "what_changes": "the surface", "here": "AlN(10-10), with one NH₂ on each top Al and one H on each top N"}, {"series": "on AlN(10-10), with one NH₂ on each top Al and one H on each top N: first AlL₃ binds at N–H and loses L as HL; and in this step the grafted group loses L as HL to another N–H", "what_changes": "the ligand L", "here": "Et"}, {"series": "on AlN(10-10), with one NH₂ on each top Al and one H on each top N: AlEt₃ monomer loses one Et after another, the first as it arrives from the gas", "what_changes": "the number of ligands already lost", "here": 1}], "method": {"slab": "The slab was cut from the bulk crystal, with 4 bilayers and the same ending on its back. That and the lowest 2 bilayers are held. The best arrangements from annealing with the learned potential PET-MAD-S were at most 0.01 eV lower in DFT. The cell has r²SCAN+rVV10's own lattice constants. For this record DFT relaxed all but the 72 held atoms of the slab's 158 (Al₄₉C₄H₄₅N₆₀), in a periodic cell of 10.56 by 9.95 Å at 118° (0.93 nm²) that is 30 Å high.", "dft": "Plane-wave PAW DFT in our DFT code, with a cutoff of 510 eV (around which the plane waves fade out), the Γ point alone, Gaussian smearing of 0.01 eV and a dipole correction. Each gas is one molecule in a box, at the same cutoff. Structures were converged on r²SCAN+rVV10's own forces, to 0.03 eV/Å unless a doubt says otherwise, by our optimiser, in which a learned potential only chooses the next point. Each energy is then a single point with a search for lower electronic states, magnetic ones included. The values in HSE06-D3(BJ), rev-vdW-DF2, RPBE and ωB97M-V are such single points on r²SCAN+rVV10's structures, and not those methods' own minima or saddles. RPBE has no dispersion term, so can put a state that dispersion binds, as it does a large adsorbed molecule, far too high.", "search": "Paths were searched with the potential PET-MAD (PET-MAD-S 1.6, learned from r²SCAN without spin), with D3(BJ) added. From 22 choices of reacting atoms it relaxed 265 poses with the bonds half made, tried to climb from 33 of them to saddles, and drove the bonds from 20 other starts, and found 40 paths, repeats included. The choices were of these sorts: at an NH₂ bonded to two Al, with that group's own hydrogen; at an NH₂ bonded to one Al, with that group's own hydrogen; at an NH bonded to three Al, with that group's own hydrogen; at an NH₂ bonded to two Al, with the proton of a neighbour, an NH₂ bonded to one Al; at an NH₂ bonded to one Al, with the proton of a neighbour, an NH₂ bonded to one Al; at an NH bonded to three Al, with the proton of a neighbour, an NH₂ bonded to one Al; at an NH₂ bonded to two Al, with the proton of a neighbour, an NH bonded to three Al; at an NH₂ bonded to one Al, with the proton of a neighbour, an NH bonded to three Al. A second learned potential made 185 further searches for saddles. The path that is given began as the second potential's proposal. 9 of the lowest paths were then tried in DFT. The record gives one that runs downhill from the gas if there is one, and otherwise the lowest, preferring those without side reactions. Each saddle has a negative curvature in DFT, and was followed down on both sides. A lower path, or another reaction altogether, may exist.", "zero_point_terms": "They are harmonic, from the vibrations of 20 atoms at and around the reacting bonds, with all the others held. Each is for r²SCAN+rVV10's own states, and needn't suit a method whose value is between others."}, "known_errors": ["This sort of step missed our check against measurements. Against 4 measured apparent activation energies, of silanes with silica's OH and of water with Al–CH₃, with zero-point terms added, r²SCAN+rVV10 was off by 0.27 eV on average (31% of their mean size), and too low in 2. On the same structures the error was 0.26 eV (30%) in HSE06-D3(BJ), 0.28 eV (33%) in rev-vdW-DF2, 0.48 eV (56%) in RPBE. Of 5 differences over 0.3 eV between those cases, r²SCAN+rVV10 had the right sign in 3, and was off by 0.45 eV (55%) on average. One reference was measured in supercritical CO₂, and one is our slope through two measured rates. No barrier of a metal precursor, or on a nitride, was checked. As a rough test of energies, one molecule's ligand exchanges in r²SCAN+rVV10 released this share of a whole cycle's measured heat, which includes the film's condensation: 72% for Al₂O₃.", "In 97 random steps of this kind, searched with one potential, a second search with twice the tries found a path more than 0.1 eV lower, or one with no barrier, in 16, where barriers averaged 0.9 eV. Three slower ones hadn't ended, and neither search can find a mechanism that wasn't among its routes.", "On our structures, mostly of non-metals, VASP's single points repeated 133 of r²SCAN+rVV10's barriers to 0.008 eV on average (1% of their mean size), and 159 reaction energies to 0.012 eV (1%). A finer k-mesh moved such values by under 0.01 eV on average (under 1%), and by 0.17 eV at most.", "Energies are electronic ones, extrapolated to no smearing, with no zero-point, thermal or entropy terms and no spin–orbit coupling. They hold for this slab and coverage, and the slab's size wasn't varied for this case."], "doubts": ["Some of these results are doubtful; see the notes after them."], "reacting_bonds": {"site_and_mechanism": "at an NH₂ bonded to two Al, with the proton of a neighbour, an NH₂ bonded to one Al", "bonds_to_form": ["H110–C146"], "bonds_to_break": ["N109–H110", "Al144–C146"], "pairs_that_the_search_drew_together": ["H104–N109"], "bonds_free_to_break_or_stay": ["N103–H104"]}, "outcome": "One saddle was found on the path.", "values": [{"quantity": "barrier", "definition": "The energy of the saddle less that of the surface before the step. The path itself starts 0.55 eV above the latter, and no barrier between those two was calculated.", "eV": {"r²SCAN+rVV10": 1.35, "HSE06-D3(BJ)": 1.44, "rev-vdW-DF2": 1.29, "RPBE": 1.33, "ωB97M-V": 1.54}, "agreement": "The slab's 4 methods with dispersion span 0.25 eV, or 19% of r²SCAN+rVV10's value.", "zero_point_term_to_add_eV": {"r²SCAN+rVV10": -0.12}}, {"quantity": "reverse barrier", "definition": "The energy of the saddle less that of the path's end.", "eV": {"r²SCAN+rVV10": 0.85, "HSE06-D3(BJ)": 0.88, "rev-vdW-DF2": 0.91, "RPBE": 1.27, "ωB97M-V": 1.04}, "agreement": "The slab's 4 methods with dispersion span 0.19 eV, or 22% of r²SCAN+rVV10's value.", "zero_point_term_to_add_eV": {"r²SCAN+rVV10": -0.07}}, {"quantity": "reaction energy", "definition": "The energy of the products apart less that of the surface before the step. It's negative where the step releases energy. The surface after was relaxed from this path's end, and may not be in its lowest form.", "eV": {"r²SCAN+rVV10": 0.75, "HSE06-D3(BJ)": 0.81, "rev-vdW-DF2": 0.59, "RPBE": -0.23, "ωB97M-V": 0.79}, "agreement": "The slab's 4 methods with dispersion agree on the sign, and span 0.22 eV, or 29% of r²SCAN+rVV10's value. RPBE, without dispersion, has the opposite sign to r²SCAN+rVV10.", "zero_point_term_to_add_eV": {"r²SCAN+rVV10": -0.08}}, {"quantity": "reaction energy to the lowest product found", "definition": "The same equation's energy, to the lowest product of a separate search over sites and conformers, which a learned potential proposed and DFT relaxed. No path to that product was calculated. This case's series take this value. Its route or site, before it relaxed: at an NH₂ bonded to one Al, with that group's own hydrogen. In it N97 is bonded to H99, Al85 and Al144; Al144 is bonded to N103, N97, C146 and N94.", "eV": {"r²SCAN+rVV10": 0.18, "HSE06-D3(BJ)": 0.21, "rev-vdW-DF2": 0.02, "RPBE": -0.74, "ωB97M-V": 0.23}, "agreement": "The slab's 4 methods with dispersion agree on the sign, and span 0.21 eV, or 117% of r²SCAN+rVV10's value. RPBE, without dispersion, has the opposite sign to r²SCAN+rVV10."}, {"quantity": "reaction energy before anything leaves", "definition": "The energy of the path's end less that of the surface before the step.", "eV": {"r²SCAN+rVV10": 0.5, "HSE06-D3(BJ)": 0.56, "rev-vdW-DF2": 0.39, "RPBE": 0.05, "ωB97M-V": 0.51}, "agreement": "The slab's 4 methods with dispersion agree on the sign, and span 0.17 eV, or 34% of r²SCAN+rVV10's value. RPBE, without dispersion, has the same sign as r²SCAN+rVV10.", "zero_point_term_to_add_eV": {"r²SCAN+rVV10": -0.05}}, {"quantity": "desorption energy of what leaves", "definition": "The energy of the products apart less that of the path's end. It includes the surface's relaxation afterwards, and no barrier to it was searched for.", "eV": {"r²SCAN+rVV10": 0.25, "HSE06-D3(BJ)": 0.25, "rev-vdW-DF2": 0.2, "RPBE": -0.28, "ωB97M-V": 0.29}, "agreement": "The slab's 4 methods with dispersion agree on the sign, and span 0.09 eV, or 36% of r²SCAN+rVV10's value. RPBE, without dispersion, has the opposite sign to r²SCAN+rVV10.", "zero_point_term_to_add_eV": {"r²SCAN+rVV10": -0.03}}], "rate_constants": {"about": "log₁₀ of rates in s⁻¹ over one saddle at one site, by harmonic transition-state theory. Each takes its method's energies, and r²SCAN+rVV10's quantum vibrations of the atoms that the zero-point terms cover, with those under 50 cm⁻¹ raised to that. The spread is that of the methods with dispersion. It isn't the whole error, since tunnelling, other paths, anharmonic motion and the other atoms' entropy are left out. None is given where a barrier is too low for the theory, or from a molecule that the method binds by under 3kT. They haven't been checked against measurements, and aren't rates of growth or etching.", "tables": [{"of": "From the surface before the step over the saddle.", "rates": [{"celsius": 100, "log10_per_second": {"r²SCAN+rVV10": -4.0, "HSE06-D3(BJ)": -5.2, "rev-vdW-DF2": -3.2, "RPBE": -3.7, "ωB97M-V": -6.6}, "spread_in_decades": 3.4}, {"celsius": 200, "log10_per_second": {"r²SCAN+rVV10": -0.4, "HSE06-D3(BJ)": -1.4, "rev-vdW-DF2": 0.1, "RPBE": -0.2, "ωB97M-V": -2.5}, "spread_in_decades": 2.6}, {"celsius": 300, "log10_per_second": {"r²SCAN+rVV10": 1.9, "HSE06-D3(BJ)": 1.1, "rev-vdW-DF2": 2.3, "RPBE": 2.0, "ωB97M-V": 0.2}, "spread_in_decades": 2.1}, {"celsius": 400, "log10_per_second": {"r²SCAN+rVV10": 3.5, "HSE06-D3(BJ)": 2.8, "rev-vdW-DF2": 3.9, "RPBE": 3.6, "ωB97M-V": 2.0}, "spread_in_decades": 1.9}]}, {"of": "Backwards from the path's end over the saddle. The molecule can desorb instead, so this doesn't rank gases by how readily they react.", "rates": [{"celsius": 100, "log10_per_second": {"r²SCAN+rVV10": 0.6, "HSE06-D3(BJ)": 0.2, "rev-vdW-DF2": -0.2, "RPBE": null, "ωB97M-V": -1.9}, "spread_in_decades": 2.5}, {"celsius": 200, "log10_per_second": {"r²SCAN+rVV10": 2.7, "HSE06-D3(BJ)": 2.4, "rev-vdW-DF2": 2.1, "RPBE": null, "ωB97M-V": 0.7}, "spread_in_decades": 2.0}, {"celsius": 300, "log10_per_second": {"r²SCAN+rVV10": 4.1, "HSE06-D3(BJ)": 3.8, "rev-vdW-DF2": 3.6, "RPBE": null, "ωB97M-V": 2.5}, "spread_in_decades": 1.6}, {"celsius": 400, "log10_per_second": {"r²SCAN+rVV10": 5.0, "HSE06-D3(BJ)": 4.8, "rev-vdW-DF2": 4.6, "RPBE": null, "ωB97M-V": 3.7}, "spread_in_decades": 1.3}]}]}, "states": {"about": "All of these are r²SCAN+rVV10's, unless a key names another method. An atom's number is its place in the cell, and a bonded neighbour is any atom within about 1.3 times the sum of the covalent radii, which at a saddle can be a mere contact. Energies count from the surface before the step, with any arriving gas far away. An imaginary wavenumber is from DFT's curvature along a direction that the optimiser's model gave, so its size is a lower limit. Stiff vibrations are the harmonic ones above 1300 cm⁻¹, of the atoms around the reacting bonds alone. A slab's gap and edges are those of the whole thin slab at its k-points, surface states and underside included, so they aren't the material's own. Where a molecule has no bound empty level, its LUMO is a state of its box. The dipole is the whole cell's, and is positive where its positive end is on top.", "in_order": [{"state": "the surface before the step", "is": "a minimum", "energy_eV": 0.0, "lengths_Å": {"H110–C146": 2.55, "N109–H110": 1.01, "Al144–C146": 2.01, "H104–N109": 2.15, "N103–H104": 1.03}, "bonded_neighbours_Å": {"N103": "H105 1.02, H104 1.03, Al87 1.88, Al144 1.96", "H104": "N103 1.03", "N109": "H110 1.01, H111 1.01, Al89 1.82", "H110": "N109 1.01", "Al144": "N94 1.96, N103 1.96, C146 2.01, C153 2.02", "C146": "H150 1.10, H151 1.10, C145 1.54, Al144 2.01"}, "bader_charges_e": {"N103": -1.7, "H104": 0.42, "N109": -1.52, "H110": 0.36, "Al144": 2.42, "C146": -0.62}, "gap_eV": {"r²SCAN+rVV10": 4.19, "HSE06-D3(BJ)": 4.94}, "band_edges_from_the_vacuum_eV": {"r²SCAN+rVV10": {"highest_filled": -5.56, "lowest_empty": -1.38}, "HSE06-D3(BJ)": {"highest_filled": -6.2, "lowest_empty": -1.27}}, "dipole_e_Å": -0.15}, {"state": "the path's start", "is": "a minimum", "energy_eV": 0.55, "lengths_Å": {"H110–C146": 2.82, "N109–H110": 1.12, "Al144–C146": 2.03, "H104–N109": 1.02, "N103–H104": 3.21}}, {"state": "the saddle", "is": "a saddle", "energy_eV": 1.35, "lengths_Å": {"H110–C146": 1.39, "N109–H110": 1.38, "Al144–C146": 2.23, "H104–N109": 1.02, "N103–H104": 2.75}, "angles_deg": {"N109–H110–C146": 155, "Al144–C146–H110": 76}, "imaginary_wavenumber_per_cm": 1247, "bonded_neighbours_Å": {"N103": "H105 1.01, Al87 1.79, Al144 1.81", "H104": "N109 1.02", "N109": "H104 1.02, H111 1.03, Al89 1.89", "H110": "C146 1.39", "Al144": "N103 1.81, N94 1.95, C153 2.00, C146 2.23", "C146": "H150 1.10, H151 1.11, H110 1.39, C145 1.53, Al144 2.23"}, "bader_charges_e": {"N103": -1.95, "H104": 0.37, "N109": -1.44, "H110": 0.38, "Al144": 2.44, "C146": -0.54}, "gap_eV": {"r²SCAN+rVV10": 3.86, "HSE06-D3(BJ)": 4.59}, "dipole_e_Å": -0.02}, {"state": "the path's end", "is": "a minimum", "energy_eV": 0.5, "lengths_Å": {"H110–C146": 1.1, "N109–H110": 3.3, "Al144–C146": 3.8, "H104–N109": 1.01, "N103–H104": 2.43}, "bonded_neighbours_Å": {"N103": "H105 1.01, Al144 1.78, Al87 1.82", "H104": "N109 1.01", "N109": "H104 1.01, H111 1.01, Al89 1.81", "H110": "C146 1.10", "Al144": "N103 1.78, N94 1.87, C153 1.97", "C146": "H150 1.09, H151 1.09, H110 1.10, C145 1.52"}, "bader_charges_e": {"N103": -1.95, "H104": 0.37, "N109": -1.57, "H110": -0.05, "Al144": 2.38, "C146": 0.05}, "gap_eV": {"r²SCAN+rVV10": 3.96, "HSE06-D3(BJ)": 4.77}, "dipole_e_Å": 0.07}, {"state": "the surface after the step", "is": "a minimum", "lengths_Å": {"H104–N109": 1.01, "N103–H104": 2.48}, "stiff_vibrations_per_cm": [1435, 1520, 2960, 2991, 3514, 3575, 3623], "bonded_neighbours_Å": {"N103": "H105 1.01, Al144 1.78, Al87 1.81", "H104": "N109 1.01", "N109": "H104 1.01, H111 1.01, Al89 1.82", "Al144": "N103 1.78, N94 1.87, C153 1.97"}, "bader_charges_e": {"N103": -1.96, "H104": 0.36, "N109": -1.56, "Al144": 2.38}, "gap_eV": {"r²SCAN+rVV10": 3.95, "HSE06-D3(BJ)": 4.75}, "band_edges_from_the_vacuum_eV": {"r²SCAN+rVV10": {"highest_filled": -5.21, "lowest_empty": -1.26}, "HSE06-D3(BJ)": {"highest_filled": -5.86, "lowest_empty": -1.11}}, "dipole_e_Å": 0.03}, {"state": "the leaving gas", "is": "a molecule of C₂H₆", "lengths_Å": {"H110–C146": 1.09}, "bonded_neighbours_Å": {"H110": "C146 1.09", "C146": "H110 1.09, H151 1.09, H150 1.09, C145 1.52"}, "bader_charges_e": {"H110": -0.02, "C146": 0.06}, "homo_lumo_gap_eV": {"r²SCAN+rVV10": 8.37, "HSE06-D3(BJ)": 8.77}}]}, "structures": {"about": "Positions in Å of the reacting groups and the atoms that hold them, with the vacuum along +z. The slab is periodic in its plane, so two bonded atoms may be printed a cell apart. The minima and saddles are r²SCAN+rVV10's.", "the path's start": "Al87 0.61 8.75 17.56; Al89 3.32 10.25 17.43; N94 2.05 6.06 17.60; N103 1.13 8.32 19.26; H104 3.16 10.73 19.87; H105 0.54 8.64 20.02; N109 3.35 9.89 19.32; H110 2.46 9.22 19.44; H111 4.19 9.48 19.72; Al144 1.88 6.61 19.51; C145 3.13 7.71 21.90; C146 3.54 6.90 20.65; H147 3.94 7.81 22.62; H148 2.79 8.72 21.65; H149 2.30 7.23 22.42; H150 4.44 7.37 20.23; H151 3.88 5.92 20.99; C153 0.70 5.53 20.75", "the saddle": "Al87 0.59 8.77 17.53; Al89 3.32 10.19 17.49; N94 2.05 6.09 17.62; N103 0.92 8.28 19.22; H104 2.88 10.08 19.89; H105 0.55 8.78 20.02; N109 3.59 9.67 19.29; H110 3.46 8.37 19.70; H111 4.51 9.99 19.62; Al144 1.82 6.73 19.44; C145 3.36 7.81 21.91; C146 3.70 7.26 20.52; H147 3.92 7.32 22.70; H148 3.59 8.88 21.96; H149 2.30 7.71 22.14; H150 4.77 7.36 20.34; H151 3.58 6.16 20.53; C153 0.94 5.64 20.87", "the path's end": "Al87 0.62 8.77 17.53; Al89 3.35 10.21 17.53; N94 2.02 6.05 17.57; N103 1.00 8.21 19.22; H104 3.03 9.38 19.86; H105 0.70 8.73 20.04; N109 3.75 9.67 19.22; H110 3.89 6.82 20.89; H111 4.58 9.97 19.70; Al144 1.59 6.54 19.32; C145 3.60 8.09 22.62; C146 4.48 7.31 21.66; H147 4.19 8.57 23.40; H148 3.04 8.87 22.10; H149 2.87 7.44 23.11; H150 5.20 7.95 21.15; H151 5.04 6.52 22.19; C153 1.11 5.72 21.05"}, "notes_on_the_results": {"doubts": ["The path's start lies 0.55 eV above the surface before the step. No path up to it was converged, so a higher saddle may lie there.", "Another proposed path, which might be lower, came to nothing in DFT. It reacted in another way first.", "The path starts where N103–H104 parted already. No path up to there was converged, so a higher saddle may come first."]}, "run_times": ["search for the lowest product with the learned potential PET-MAD and D3(BJ), 2 runs (158 to 166 atoms): 964 to 977 s each on 16 vCPUs (AMD EPYC).", "first guesses at the step's saddles with the learned potential PET-MAD and D3(BJ), 2 runs (158 to 166 atoms): 471 to 778 s each on 16 vCPUs (AMD EPYC, Intel Xeon).", "relaxations with a learned potential, and not DFT, 2 runs (150 to 158 atoms): 20 to 84 s each on one shared H100.", "checks of the proposed structures with the learned potential PET-MAD and D3(BJ), 3 runs (158 to 166 atoms): 73 to 105 s each on 8 vCPUs (AMD EPYC, Intel Xeon).", "r²SCAN+rVV10 relaxation in our DFT code, with the learned potential PET-MAD choosing the steps, 11 runs (144 to 158 atoms): 33 to 119 s each on 16 vCPUs (AMD EPYC, Intel Xeon).", "r²SCAN+rVV10 single point in our DFT code, with a search for lower electronic states, 16 runs (144 to 158 atoms): 32 to 149 s each on 16 vCPUs (AMD EPYC).", "r²SCAN+rVV10 relaxation of a molecule in our DFT code, with the learned potential PET-MAD choosing the steps, 3 runs (8 to 22 atoms): 28 to 42 s each on 8 vCPUs (AMD EPYC).", "r²SCAN+rVV10 single point of a molecule in our DFT code, with a search for lower electronic states, 3 runs (8 to 22 atoms): 26 to 35 s each on 8 vCPUs (AMD EPYC, Intel Xeon).", "search for the step's paths with the learned potential PET-MAD and D3(BJ) (158 atoms): 6,829 s on 16 vCPUs (AMD EPYC).", "searches for saddles and their ends with a learned potential, and not DFT, 3 runs (158 atoms): 39 to 289 s each on one shared H100.", "turning groups about their bonds, with no energies: 3 s on 4 vCPUs (AMD EPYC).", "r²SCAN+rVV10 search for saddles and their ends in our DFT code, with the learned potential PET-MAD choosing the steps (158 atoms): 3,081 s on 16 vCPUs (AMD EPYC).", "rev-vdW-DF2 single point in our DFT code, with a search for lower electronic states, 2 runs (150 to 158 atoms): 39 to 47 s each on 16 vCPUs (AMD EPYC).", "RPBE single point in our DFT code, with a search for lower electronic states, 2 runs (150 to 158 atoms): 20 to 22 s each on 16 vCPUs (AMD EPYC).", "HSE06-D3(BJ) single point in our DFT code, with a search for lower electronic states, 2 runs (150 to 158 atoms): 12 to 18 s each on one H200.", "ωB97M-V single point in our DFT code, with a search for lower electronic states, 2 runs (150 to 158 atoms): 26 to 28 s each on one H200.", "rev-vdW-DF2 single point of a molecule in our DFT code, with a search for lower electronic states (8 atoms): 16 s on 8 vCPUs (Intel Xeon).", "RPBE single point of a molecule in our DFT code, with a search for lower electronic states (8 atoms): 8 s on 8 vCPUs (Intel Xeon).", "HSE06-D3(BJ) single point of a molecule in our DFT code, with a search for lower electronic states (8 atoms): 22 s on 8 vCPUs (AMD EPYC).", "ωB97M-V single point of a molecule in our DFT code, with a search for lower electronic states (8 atoms): 50 s on 8 vCPUs (Intel Xeon).", "rev-vdW-DF2 single points on 3 structures in our DFT code, with a search for lower electronic states (158 atoms): 113 s on 16 vCPUs (AMD EPYC).", "RPBE single points on 3 structures in our DFT code, with a search for lower electronic states (158 atoms): 68 s on 16 vCPUs (AMD EPYC).", "HSE06-D3(BJ) single points on 3 structures in our DFT code, with a search for lower electronic states (158 atoms): 55 s on one H200.", "ωB97M-V single points on 3 structures in our DFT code, with a search for lower electronic states (158 atoms): 64 s on one H200.", "r²SCAN+rVV10 force constants by finite differences in our DFT code, 4 runs (150 to 158 atoms): 367 to 673 s each on 16 vCPUs (AMD EPYC).", "r²SCAN+rVV10 force constants by finite differences in our DFT code (8 atoms): 146 s on 8 vCPUs (Intel Xeon)."]}